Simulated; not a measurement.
{"formula": "Pt2CdZn", "space_group": "P4/mmm", "property": "orbital make-up of the electronic states", "method": {"name": "r²SCAN, with Löwdin's projections of the states", "program": "our DFT code", "known_error": "In our tests on 61 crystals, our DFT code and VASP agreed within 0.05 eV on a centre and 1 point on a share nine times in ten, but another choice of orbitals often changes a share by 10 to 60% of itself, and typically moves a centre by 0.1 eV, or by 0.3 for an early metal's d and 0.7 for a metal's p."}, "notes": ["Our DFT code projects the states on free atoms' orbitals, made orthogonal by Löwdin's method, and our own script averages over energy, so counts and shares are approximate.", "A shell's centre is the mean energy of the middle 80% of its filled states, over all its element's atoms, and its marks are the means around their 10% and 90% points. Its count includes its share of the bonds, so a formally empty shell has one too.", "In our tests against measurement (in arXiv:1505.05245 and arXiv:2007.11150), r²SCAN put the d states of Zn and Cd 1.6 to 3.2 eV too high.", "Energies are from the Fermi level, and states are counted down to −12 eV, or −17 for Cd 4d and Zn 3d. A shell may have gaps between its marks, so its centre is a mean and needn't be a level. Weight in a distant band can pull a mark far out, and the centre too.", "Densities of states are of both spins, and are converged to about 5%, except beside narrow peaks and in dips. Those at the Fermi level are averaged over about 0.1 eV, so beside a steep edge they take in its tail.", "These states are calculated without spin–orbit coupling, which would split Pt 5d."], "caution": "Some of these results are doubtful; see the notes after them.", "values": {"filled_shells": {"Pt 5d": {"electrons_per_atom": 9.3, "centre_eV": -3.08, "lower_mark_eV": -5.5, "upper_mark_eV": -1.5}, "Cd 4d": {"electrons_per_atom": 10.0, "centre_eV": -9.14, "lower_mark_eV": -9.7, "upper_mark_eV": -8.3}, "Zn 3d": {"electrons_per_atom": 10.0, "centre_eV": -7.27, "lower_mark_eV": -7.7, "upper_mark_eV": -6.1}}, "states_at_the_fermi_level_per_eV_per_atom": 0.23, "mean_states_per_eV_per_atom_in_ranges_from_the_fermi_level": {"−1.5 to 0 eV": 0.41, "−0.3 to 0 eV": 0.24, "0 to 0.3 eV": 0.19, "0 to 1.5 eV": 0.26}, "shares_at_the_fermi_level_percent": {"Pt 5d": 41, "Zn 3d": 1, "Cd 4d": 1, "the rest": 57}, "states_at_the_fermi_level_per_eV_per_atom_of_its_element": {"Pt 5d": 0.18, "Cd 4d": 0.008, "Zn 3d": 0.009}}, "structure": {"cell": {"a": 2.924, "c": 7.272}, "sites": [["Pt", "2g", 0, 0, 0.2755], ["Cd", "1c", 0.5, 0.5, 0], ["Zn", "1d", 0.5, 0.5, 0.5]], "relaxed_in": "r²SCAN", "starting_structure": "a measured one from the Crystallography Open Database"}, "ground_state": {"method": "r²SCAN", "program": "our DFT code", "energy_above_hull_meV_per_atom": 0, "magnetic_order": "none"}, "notes_on_the_results": {"notes": ["Within 1.5 eV of the Fermi level the density of states, per eV and atom and averaged over about 0.1 eV, is highest (1.10) at the lower end of that range. Within 1.5 eV of the Fermi level it is lowest (0.18) at +0.40 eV.", "The rest of the states lies in shells that aren't named, such as most elements' outer s, or in no orbital, as between the atoms. At the Fermi level it is so large that the named shells are a poor description. Most metals' empty p shells aren't projected on, so their neighbours' counts and shares take in part of that weight."]}, "run_times": {"this_property": ["Our DFT code, r²SCAN single point with density of states (4 atoms, 720 k-points, 4,356-point k-mesh for the density of states): 18 s on 4 vCPUs (AMD EPYC)."]}}